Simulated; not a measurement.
{"formula": "InPF6", "space_group": "R-3m", "property": "effective masses", "method": {"name": "r²SCAN without spin–orbit coupling or phonons, as the bare bands' conductivity masses, averaged over each edge's carriers at 300 K", "program": "The DFT code and BoltzTraP2 26.3.1", "known_error": "In our tests against HSE06 with spin–orbit coupling, r²SCAN's mean masses were 8% off for the electrons of 12 semiconductors and 13% off for the holes of nine, which were mostly too light."}, "notes": ["A carrier's mass is the harmonic mean over directions.", "The distance to the next band is the least at one k-point, among the states within 0.1 eV of the edge.", "Spin–orbit coupling on its heavy atoms can change the masses markedly.", "Coordinates of k are in the reciprocal axes of the conventional cell.", "The remaining notes are on the crystal's structure and ground state.", "The gap of a halide in r²SCAN is typically 25 to 35% too narrow, by our tests."], "structure": {"cell": {"a": 5.368, "c": 14.434}, "sites": [["In", "3a", 0, 0, 0], ["P", "3b", 0, 0, 0.5], ["F", "18h", 0.1422, 0.8578, 0.4353]], "relaxed_in": "r²SCAN", "starting_structure": "a calculated one, made by putting other elements into a structure from the Materials Project or the Crystallography Open Database and relaxing it with the learned potential PET-OMat"}, "values": {"electron_mass_mₑ": 0.93, "electron_masses_by_direction_mₑ": {"in the ab plane": 0.91, "along c": 0.97}, "electron_density_of_states_mass_mₑ": 0.91, "effective_density_of_conduction_states_at_300_K_per_cm3": 2.2e+19, "conduction_bottom_at": "zone-boundary point k = (0, 0, 1.5)", "distance_to_the_next_conduction_band_eV": 1.74, "hole_mass_mₑ": 2.4, "hole_masses_by_direction_mₑ": {"in the ab plane": 2.0, "along c": 4.1}, "hole_density_of_states_mass_mₑ": 6.3, "effective_density_of_valence_states_at_300_K_per_cm3": 4e+20, "valence_top_at": "zone-boundary point k = (0.5, 0, 0.5)", "distance_to_the_next_valence_band_eV": 2.19}, "ground_state": {"method": "r²SCAN", "program": "dft", "energy_above_hull_meV_per_atom": 34, "magnetic_order": "none"}, "run_times": {"this_property": ["r²SCAN single point with band energies (8 atoms, 108 k-points, bands at 55 k-points): 8 s on 4 vCPUs (AMD EPYC).", "r²SCAN single point with band energies, 4 runs (8 atoms, 108 k-points): from 6 s (bands at 320 k-points) to 11 s (bands at 272 k-points) on 16 vCPUs (AMD EPYC), summing to 35 s.", "BoltzTraP2, band interpolation and Boltzmann transport (8 atoms, 2 bands, 541 irreducible k-points): 5 s on 4 vCPUs (AMD EPYC).", "Together these used 10 vCPU-minutes."]}}